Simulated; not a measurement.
{"formula": "MgGa2Te4", "space_group": "I-4", "property": "phonon spectrum", "method": {"name": "harmonic phonons by finite displacements in r²SCAN+rVV10", "program": "The DFT code for the forces and phonopy 4.13 for the interpolation, with our own scripts for the force constants and sums", "known_error": "In our tests of r²SCAN on insulators without moments, the highest optical frequency at Γ, without any longitudinal shift, was typically 1.3% from the measured one (91 crystals) and the entropy at 298 K 1.2% (62), with nine in ten within about 6 and 4%, but one soft polar mode was 30% too low."}, "notes": ["The force constants are from frozen waves at 4 distinct wavevectors, on a superlattice that is at least 12 Å across.", "The LO–TO splitting is from Born charges and ε∞ found by perturbation theory with r²SCAN.", "The optical frequencies at Γ are without the shift of the longitudinal modes.", "The sums over the modes are given whether or not the crystal survives to each temperature, and leave out anharmonicity and thermal expansion.", "An instability between the calculated wavevectors could be missed, as could a weak one to a uniform strain.", "The Debye temperature is that of a Debye spectrum with the same mean frequency, and can lie far from the usual one, which rests on the sound waves.", "The dispersion's lines are in the reciprocal axes of the conventional cell, and run from Γ up to the wave that doubles the primitive cell. A point with * is interpolated, which is least sure for the lowest branches, and can make a real mode imaginary. At ζ = 0 the longitudinal modes have their shift for that direction.", "Wavevectors q are in the reciprocal axes of the conventional cell.", "The values leave out spin–orbit coupling.", "The remaining notes are on the crystal's structure and ground state.", "The gap in r²SCAN+rVV10 is typically 20 to 30% too narrow, by our tests.", "With spin–orbit coupling a gap in r²SCAN+rVV10 is usually too narrow, so it needn't be nearer the real one than the gap without."], "structure": {"cell": {"a": 6.17, "c": 11.737}, "sites": [["Mg", "2a", 0, 0, 0], ["Ga", "2b", 0, 0, 0.5], ["Ga", "2c", 0, 0.5, 0.25], ["Te", "8g", 0.2274, 0.2487, 0.6369]], "relaxed_in": "r²SCAN+rVV10", "starting_structure": "a calculated one, made by putting other elements into a structure from the Materials Project or the Crystallography Open Database and relaxing it with the learned potential PET-OMat"}, "values": {"has_imaginary_modes": false, "highest_frequency_cm-1": 272, "optical_frequencies_at_gamma_cm-1": [59, 59, 78, 78, 80, 92, 99, 128, 141, 178, 194, 194, 208, 208, 212, 244, 244, 260], "highest_longitudinal_frequency_at_gamma_cm-1": 272, "frequencies_at_zone_boundary_cm-1": {"q = (1/2, 1/2, 0)": [34, 42, 42, 48, 54, 56, 74, 77, 95, 117, 132, 137, 180, 200, 203, 203, 212, 220, 246, 252, 260], "q = (1/2, 0, 1/2)": [35, 44, 54, 59, 64, 68, 75, 83, 92, 102, 119, 135, 177, 196, 202, 207, 212, 218, 247, 250, 258], "q = (0, 0, 1)": [47, 47, 55, 55, 61, 63, 63, 72, 74, 98, 127, 144, 190, 193, 193, 213, 213, 213, 255, 255, 270]}, "dispersion_cm-1": {"(ζ, 0, 0)": {"ζ = 0": [0, 0, 0, 59, 59, 78, 78, 80, 92, 99, 128, 141, 178, 194, 198, 208, 212, 215, 244, 260, 262], "ζ = 1/4*": [25, 29, 36, 56, 66, 67, 75, 84, 92, 99, 125, 139, 177, 195, 199, 209, 211, 216, 246, 254, 261], "ζ = 1/2*": [40, 41, 51, 56, 63, 71, 78, 82, 89, 102, 121, 133, 177, 196, 203, 207, 211, 218, 247, 249, 258], "ζ = 3/4*": [44, 46, 54, 58, 63, 67, 70, 72, 80, 102, 126, 136, 183, 194, 199, 210, 213, 217, 251, 256, 260], "ζ = 1": [47, 47, 55, 55, 61, 63, 63, 72, 74, 98, 127, 144, 190, 193, 193, 213, 213, 213, 255, 255, 270]}, "(ζ, ζ, 0)": {"ζ = 0": [0, 0, 0, 59, 59, 78, 78, 80, 92, 99, 128, 141, 178, 194, 198, 208, 212, 215, 244, 260, 262], "ζ = 1/8*": [16, 22, 29, 59, 61, 71, 75, 84, 93, 99, 127, 140, 178, 195, 199, 210, 211, 216, 245, 256, 261], "ζ = 1/4*": [30, 41, 47, 57, 58, 63, 70, 83, 92, 103, 128, 138, 177, 196, 200, 210, 212, 216, 247, 253, 258], "ζ = 3/8*": [36, 45, 46, 53, 55, 59, 65, 81, 93, 112, 131, 137, 179, 198, 202, 207, 212, 218, 248, 252, 257], "ζ = 1/2": [34, 42, 42, 48, 54, 56, 74, 77, 95, 117, 132, 137, 180, 200, 203, 203, 212, 220, 246, 252, 260]}, "(0, 0, ζ)": {"ζ = 0": [0, 0, 0, 59, 59, 78, 78, 81, 94, 99, 128, 141, 189, 194, 194, 208, 208, 216, 244, 244, 272], "ζ = 1/4*": [15, 15, 23, 59, 59, 76, 76, 78, 90, 101, 130, 140, 189, 194, 194, 210, 210, 215, 246, 246, 271], "ζ = 1/2*": [29, 29, 45, 59, 59, 70, 70, 71, 83, 103, 131, 139, 190, 193, 193, 211, 211, 214, 249, 249, 271], "ζ = 3/4*": [41, 41, 57, 57, 62, 64, 64, 64, 77, 100, 129, 142, 190, 193, 193, 213, 213, 213, 253, 253, 270], "ζ = 1": [47, 47, 55, 55, 61, 63, 63, 72, 74, 98, 127, 144, 190, 193, 193, 213, 213, 213, 255, 255, 270]}}, "density_of_states": {"bin_width_cm-1": 20, "percent_of_modes": [0, 6, 15, 15, 7, 4, 9, 0, 3, 8, 17, 0, 13, 1]}, "mean_frequency_cm-1": 137, "mean_frequency_by_element_cm-1": {"Mg": 227, "Ga": 162, "Te": 103}, "debye_temperature_of_the_mean_frequency_K": 264, "widest_gap_cm-1": 32, "branch_groups": [{"branches": 12, "range_cm-1": [0, 144], "kinetic_energy_percent": {"Te": 81, "Ga": 15}}, {"branches": 6, "range_cm-1": [176, 220], "kinetic_energy_percent": {"Ga": 67, "Te": 31}}, {"branches": 3, "range_cm-1": [244, 272], "kinetic_energy_percent": {"Mg": 83, "Te": 11}}], "zero_point_energy_meV_per_atom": 25.6, "vibrational_free_energy_meV_per_atom": {"50 K": 24, "100 K": 18, "200 K": -8, "298 K": -45, "600 K": -201, "1000 K": -468}, "vibrational_entropy_J_per_K_mol_atoms": {"50 K": 7.3, "100 K": 17.1, "200 K": 31.3, "298 K": 40.6, "600 K": 57.6, "1000 K": 70.2}, "isochoric_heat_capacity_J_per_K_mol_atoms": {"50 K": 10.5, "100 K": 17.7, "200 K": 22.6, "298 K": 23.8, "600 K": 24.7, "1000 K": 24.8}, "isochoric_specific_heat_at_298_K_J_per_g_K": 0.247, "mean_on_site_force_constant_N_per_m": {"Mg": 80, "Ga": 126, "Te": 106}, "rms_displacement_along_one_axis_at_298_K_Å": {"Mg": 0.132, "Ga": 0.12, "Te": 0.118}, "rms_displacement_along_one_axis_at_0_K_Å": {"Mg": 0.063, "Ga": 0.047, "Te": 0.042}, "rms_displacement_by_axis_at_298_K_Å": {"Mg": {"c": 0.14, "perpendicular to c": 0.128}, "Ga": {"c": 0.114, "perpendicular to c": 0.123}, "Te": {"c": 0.118, "perpendicular to c": 0.119}}}, "ground_state": {"method": "r²SCAN+rVV10", "program": "dft", "energy_above_hull_meV_per_atom": 0, "magnetic_order": "none"}, "notes_on_the_results": {"notes": ["The zone's boundary is listed only where a wave doubles the cell. The softest mode there has 72% of its kinetic energy on Te and 24% on Ga."]}, "run_times": {"this_property": ["r²SCAN+rVV10 single point, 13 runs (7 atoms, 128 k-points): 16 to 33 s each on 4 vCPUs, summing to 6.3 min.", "r²SCAN+rVV10 single point, 38 runs (14 atoms, 64 k-points): 16 to 23 s each on 16 vCPUs (AMD EPYC), summing to 12 min.", "r²SCAN DFPT permittivity and Born charges with their ground state (7 atoms, 75 k-points, further k-points of its own for the field's response): 35 s on 4 vCPUs (AMD EPYC 9R45).", "phonopy, phonon spectrum and thermal properties from given force constants (7 atoms): 2 s on 4 vCPUs (AMD EPYC).", "phonopy, phonon density of states from given force constants (7 atoms): 2 s on 4 vCPUs (AMD EPYC).", "phonopy, phonon dispersion from given force constants (7 atoms): 1 s on 4 vCPUs (AMD EPYC).", "Together these used 3.6 vCPU-hours."]}}